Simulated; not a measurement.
{"formula": "Y2AsO", "space_group": "R-3m", "property": "orbital make-up of the electronic states", "method": {"name": "r²SCAN, with Löwdin's projections of the states", "program": "our DFT code", "known_error": "In our tests on 61 crystals, our DFT code and VASP agreed within 0.05 eV on a centre and 1 point on a share nine times in ten, but another choice of orbitals often changes a share by 10 to 60% of itself, and typically moves a centre by 0.1 eV, or by 0.3 for an early metal's d and 0.7 for a metal's p."}, "notes": ["Our DFT code projects the states on free atoms' orbitals, made orthogonal by Löwdin's method, and our own script averages over energy, so counts and shares are approximate.", "A shell's centre is the mean energy of the middle 80% of its filled states, over all its element's atoms, and its marks are the means around their 10% and 90% points. Its count includes its share of the bonds, so a formally empty shell has one too.", "What a shell has below the lowest energy that is counted, as in the 2s bands of N, O and F, is left out, so its count can be short.", "Energies are from the Fermi level, and states are counted down to −12 eV, or −17 for As 4s. A shell may have gaps between its marks, so its centre is a mean and needn't be a level. Weight in a distant band can pull a mark far out, and the centre too.", "Densities of states are of both spins, and are converged to about 5%, except beside narrow peaks and in dips. Those at the Fermi level are averaged over about 0.1 eV, so beside a steep edge they take in its tail.", "The rest of the states lies in shells that aren't named, such as most elements' outer s, or in no orbital, as between the atoms. Most metals' empty p shells aren't projected on, so their neighbours' counts and shares take in part of that weight.", "The d shell of Y is wide enough to take in part of the neighbours' states, so its weight in the filled states and at the Fermi level can be too high."], "structure": {"cell": {"a": 3.783, "c": 18.292}, "sites": [["Y", "6c", 0, 0, 0.239], ["As", "3a", 0, 0, 0], ["O", "3b", 0, 0, 0.5]], "relaxed_in": "r²SCAN", "starting_structure": "a guess, made by putting other elements into a known structure and scaling its cell"}, "values": {"filled_shells": {"Y 4d": {"electrons_per_atom": 1.9, "centre_eV": -3.5, "lower_mark_eV": -8.2, "upper_mark_eV": -0.4}, "As 4s": {"electrons_per_atom": 1.4, "centre_eV": -11.32, "lower_mark_eV": -11.8, "upper_mark_eV": -10.6}, "As 4p": {"electrons_per_atom": 3.9, "centre_eV": -3.21, "lower_mark_eV": -4.5, "upper_mark_eV": -1.9}, "O 2p": {"electrons_per_atom": 4.9, "centre_eV": -5.69, "lower_mark_eV": -6.2, "upper_mark_eV": -4.6}}, "states_at_the_fermi_level_per_eV_per_atom": 0.36, "mean_states_per_eV_per_atom_in_ranges_from_the_fermi_level": {"−1.5 to 0 eV": 0.18, "−0.3 to 0 eV": 0.34, "0 to 0.3 eV": 0.37, "0 to 1.5 eV": 0.43}, "shares_at_the_fermi_level_percent": {"Y 4d": 80, "As 4p": 7, "O 2p": 6, "the rest": 7}, "states_at_the_fermi_level_per_eV_per_atom_of_its_element": {"Y 4d": 0.57, "As 4s": 0.004, "As 4p": 0.097, "O 2p": 0.082}}, "ground_state": {"method": "r²SCAN", "program": "our DFT code", "energy_above_hull_meV_per_atom": 279, "magnetic_order": "none"}, "notes_on_the_results": {"notes": ["Within 1.5 eV of the Fermi level the density of states, per eV and atom and averaged over about 0.1 eV, is highest (0.67) at +1.05 eV. Within 1.5 eV of the Fermi level it is lowest (0.082) at −1.15 eV.", "The remaining notes are on the crystal's structure and ground state.", "Another structure of this formula, one from Alexandria in space group Pmmn, lies 237 meV per atom below the crystal."]}, "run_times": {"this_property": ["Our DFT code, r²SCAN single point with density of states (4 atoms, 11×11×11 k-mesh, 20×20×20 k-mesh for the density of states): 10 s on 16 vCPUs (AMD EPYC)."]}}